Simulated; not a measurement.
{"subject": "Diffusion of Pb along the coincidence interface of Cu(111) with N-terminated TiN(111)", "series": ["Solutes and the host's own atoms diffusing along the coincidence interface of Cu(111) with N-terminated TiN(111), in which the moving element changes", "Diffusion of Pb along interfaces of Cu (fcc), in which the liner or cap changes"], "method": "Plane-wave PAW r²SCAN, at a cutoff of 510 eV, with no spin–orbit coupling, zero-point energy, tunnelling or entropy. The periodic cell has 147 sites and one defect, 8.8 Å from its images. Its size is fixed, as are the atoms at its second interface, 14.0 Å away through the Cu and 8.9 Å on the other side. The perfect crystal's cell has 108 sites, and meshes that are about as dense. A learned potential proposed the defect's forms and the hops between them, some of several atoms at once, from 4.5 Å into the Cu, where heights are negative, to 1.0 Å beyond the interface. The guest wasn't tried on the sites of the TiN or inside that, where it may lie lower. An optimiser of ours then relaxed on r²SCAN's forces the forms that might be lowest, and the forms and saddles of the lowest routes, aiming at 0.03 eV/Å, on 6 k-points and with a Gaussian smearing of 0.25 eV. Those runs had no spin. It passed by those of the host's hops that the potential, corrected by the case's DFT results, put about 0.3 eV or more under their route's top. Hops in which atoms pass from site to site in a ring round the cell were left out. Each relaxed hop was traced from end to end, in steps that move no atom by more than about 1 Å, so a short one may have no points but its ends and its top. No frequencies were calculated. Each energy is a single point on 36 k-points, with a search for lower electronic states, extrapolated from a smearing of 0.15 eV. There the program solves a few k-points and interpolates to the rest, and the search's trials take a coarser mesh. The other methods are such single points on r²SCAN's deciding structures, on 36 k-points, scaled to their own volume of Cu: PBEsol (480 eV, lengths × 0.9964) and RPBE (480 eV, lengths × 1.0269). Lengths, charges and moments are r²SCAN's. A route is a chain of hops that carries Pb on without end, at least partly along the named direction, and its migration barrier is its highest point over that defect's lowest form. A guest and its vacancy or extra atom travel together, within about half the cell's width, so routes on which they part are left out. Each activation energy counts from the lowest state in its own cell, so where the interface binds the mover it can have a higher one than the crystal and still carry more. An activation energy adds the cost of forming that defect from the lowest state of Pb in the same cell, with the host's atoms taken from or given to the perfect crystal.", "known_errors": "In random cases without a gap, a second search, twice as hard and on another potential, changed the easiest direction's value by 0.03 eV on average (2% of the mean value), and by over 0.1 eV in 4 of 32, and the other direction's by 0.02 eV on average (1% of the mean value), and by over 0.1 eV in 3 of 32. In tests, mostly of metals' grain boundaries, a new search in a cell of about twice the area changed the easiest direction's value by 0.15 eV on average (8% of the mean value), and by over 0.1 eV in 7 of 12, and the other direction's by 0.13 eV on average (6% of the mean value), and by over 0.1 eV in 3 of 11. One ordered boundary or interface at 0 K isn't a real one, which is more disordered and has many routes.", "lab_check": "This sort missed its lab check, of activation energies along wires' interfaces. Differences between liners or caps were off by 0.39 eV, or 128% of their measured size. Real liners and caps are often amorphous, and ours are crystals.", "clean_interface": {"method": "r²SCAN", "surface_cells_of_wire_and_partner": [4, 3], "angle_between_their_shortest_lattice_vectors_deg": 30.0, "wire_strain_percent": 0, "partner_principal_strains_percent": [-2.4, -2.4], "wire_thickness_A": 14.0, "partner_thickness_A": 8.9, "wire_atoms_in_a_full_layer": 12, "wire_atoms_added_at_the_interface": 0, "wires_outer_layers": [{"atoms": 12, "spacing_from_the_partners_first_layer_A": 1.69}], "pairs_across_the_interface": {"Cu-N": {"shortest_A": 1.9, "within_2.44_A": {"pairs_per_nm2": 31.6, "mean_A": 2.13}}, "Cu-Ti": {"shortest_A": 2.81, "within_3.5_A": {"pairs_per_nm2": 27.1, "mean_A": 3.06}}}, "work_of_separation_J_m2": 2.07, "work_of_parting_one_layer_within_the_wire_J_m2": 3.47, "found_by": "learned potentials' searches over translations and the number of the wire's atoms, with the lowest forms relaxed in r²SCAN. The orientation and termination were chosen, and the interface was kept sharp."}, "in_the_perfect_crystal": [{"defect": "Pb on a site", "searched": {"PET-MAD": {"starts": 5, "forms": 1}, "r²SCAN": {"forms": 1}}, "forms": [{"form": "A", "Pb": {"neighbours_A": {"Cu": [2.65, 2.65, 2.65, 2.65, 2.65, 2.65, 2.65, 2.65, 2.65, 2.65, 2.65, 2.65]}, "next_atom_beyond_those_A": 3.59, "Voronoi_volume_A3": 13.2, "from_the_nearest_Cu_site_A": 0.0, "Bader_charge_e": 0.12}, "over_the_lowest_form_eV": {"r²SCAN": 0.0}}], "lowest_form_over_the_lowest_state_of_Pb_here_eV": {"r²SCAN": 0.0, "PBEsol": 0.0, "RPBE": 0.0}}, {"defect": "Pb in place of Cu, with one Cu vacancy", "searched": {"PET-MAD": {"starts": 20, "forms": 5, "paths": 9}, "r²SCAN": {"forms": 2, "paths": 2, "further_tops_looked_at": 1}}, "forms": [{"form": "A", "Pb": {"neighbours_A": {"Cu": [2.58, 2.58, 2.58, 2.58, 2.65, 2.65, 2.76, 2.76, 2.76, 2.76, 2.85]}, "next_atom_beyond_those_A": 3.34, "Voronoi_volume_A3": 14.8, "from_the_nearest_Cu_site_A": 0.31, "Bader_charge_e": 0.17}, "emptiest_Cu_site_before_it_was_emptied": {"neighbours_A": {"Cu": [2.53, 2.53, 2.53, 2.53, 2.53, 2.53, 2.53, 2.53, 2.53, 2.53, 2.53, 2.53]}, "next_atom_beyond_those_A": 3.58, "Voronoi_volume_A3": 11.4}, "nearest_atom_to_that_site_now_A": 2.22, "Pb_to_that_A": 2.22, "over_the_lowest_form_eV": {"r²SCAN": 0.0}}, {"form": "B", "Pb": {"neighbours_A": {"Cu": [2.64, 2.65, 2.65, 2.65, 2.65, 2.65, 2.65, 2.66, 2.66, 2.66, 2.66, 2.67]}, "next_atom_beyond_those_A": 3.57, "Voronoi_volume_A3": 13.2, "from_the_nearest_Cu_site_A": 0.02, "Bader_charge_e": 0.13}, "emptiest_Cu_site_before_it_was_emptied": {"neighbours_A": {"Cu": [2.53, 2.53, 2.53, 2.53, 2.53, 2.53, 2.53, 2.53, 2.53, 2.53, 2.53, 2.53]}, "next_atom_beyond_those_A": 3.58, "Voronoi_volume_A3": 11.4}, "nearest_atom_to_that_site_now_A": 2.4, "Pb_to_that_A": 4.36, "over_the_lowest_form_eV": {"r²SCAN": 0.5}}], "lowest_form_over_the_lowest_state_of_Pb_here_eV": {"r²SCAN": 0.63, "PBEsol": 0.73, "RPBE": 0.55}, "main_hops": [{"hop": 1, "between_forms": ["A", "A"], "atoms_that_move_A": [["Pb", 1.91]], "Pb_at_the_top": {"neighbours_A": {"Cu": [2.49, 2.49, 2.49, 2.49, 2.83, 2.83, 2.83, 2.83]}, "next_atom_beyond_those_A": 3.33, "Voronoi_volume_A3": 16.1, "Bader_charge_e": 0.27}, "top_over_its_two_ends_eV": {"r²SCAN": [0.28, 0.28]}, "top_over_the_lowest_form_eV": {"r²SCAN": 0.28}}, {"hop": 2, "between_forms": ["A", "B"], "atoms_that_move_A": [["Cu", 2.39]], "Cu_at_the_top": {"neighbours_A": {"Cu": [2.33, 2.34, 2.35, 2.37]}, "next_atom_beyond_those_A": 2.7, "Voronoi_volume_A3": 14.5, "Bader_charge_e": 0.07}, "top_over_its_two_ends_eV": {"r²SCAN": [0.89, 0.38]}, "top_over_the_lowest_form_eV": {"r²SCAN": 0.89}}], "lowest_route_in_any_direction": {"hops_in_a_repeat": 7, "repeat_A": 2.53, "highest_hop": 2, "migration_barrier_eV": {"r²SCAN": 0.89, "PBEsol": 0.9, "RPBE": 0.76}}}, {"defect": "Pb as an interstitial, or on a site beside an interstitial Cu atom", "not_calculated": "The learned potential put this defect's forms, and any routes that it found, over 1 eV above another's."}], "at_the_interface": [{"defect": "Pb on a site", "searched": {"PET-MAD": {"starts": 20, "forms": 4}, "r²SCAN": {"forms": 2}}, "forms": [{"form": "A", "Pb": {"height_A": -2.86, "neighbours_A": {"Cu": [2.63, 2.63, 2.63, 2.64, 2.64, 2.64, 2.66, 2.66, 2.66, 2.68, 2.68, 2.69]}, "next_atom_beyond_those_A": 3.48, "Voronoi_volume_A3": 13.2, "from_the_nearest_Cu_site_A": 0.01, "Bader_charge_e": 0.13}, "over_the_lowest_form_eV": {"r²SCAN": 0.0}}, {"form": "B", "Pb": {"height_A": -2.92, "neighbours_A": {"Cu": [2.57, 2.61, 2.61, 2.63, 2.64, 2.64, 2.65, 2.66, 2.66, 2.66, 2.69, 2.69]}, "next_atom_beyond_those_A": 3.56, "Voronoi_volume_A3": 13.0, "from_the_nearest_Cu_site_A": 0.03, "Bader_charge_e": 0.14}, "over_the_lowest_form_eV": {"r²SCAN": 0.06}}], "lowest_form_over_the_lowest_state_of_Pb_here_eV": {"r²SCAN": 0.3, "PBEsol": 0.11, "RPBE": 0.31}}, {"defect": "Pb in place of Cu, with one Cu vacancy", "searched": {"PET-MAD": {"starts": 96, "forms": 59, "paths": 141}, "r²SCAN": {"forms": 12, "paths": 8, "further_tops_looked_at": 2}}, "forms": [{"form": "A", "Pb": {"height_A": -2.65, "neighbours_A": {"Cu": [2.57, 2.58, 2.59, 2.59, 2.63, 2.64, 2.71, 2.72, 2.78, 2.78, 2.84]}, "next_atom_beyond_those_A": 3.26, "Voronoi_volume_A3": 14.6, "from_the_nearest_Cu_site_A": 0.27, "Bader_charge_e": 0.17}, "emptiest_Cu_site_before_it_was_emptied": {"height_A": -0.81, "neighbours_A": {"N": [2.17, 2.18]}, "next_atom_beyond_those_A": 2.51, "Voronoi_volume_A3": 10.9}, "nearest_atom_to_that_site_now_A": 2.19, "Pb_to_that_A": 2.25, "over_the_lowest_form_eV": {"r²SCAN": 0.0}}, {"form": "B", "Pb": {"height_A": -2.71, "neighbours_A": {"Cu": [2.54, 2.56, 2.57, 2.61, 2.62, 2.67, 2.7, 2.73, 2.74, 2.74, 2.8]}, "next_atom_beyond_those_A": 3.29, "Voronoi_volume_A3": 14.4, "from_the_nearest_Cu_site_A": 0.25, "Bader_charge_e": 0.18}, "emptiest_Cu_site_before_it_was_emptied": {"height_A": -0.81, "neighbours_A": {"N": [2.17, 2.18]}, "next_atom_beyond_those_A": 2.51, "Voronoi_volume_A3": 10.9}, "nearest_atom_to_that_site_now_A": 2.2, "Pb_to_that_A": 2.31, "over_the_lowest_form_eV": {"r²SCAN": 0.1}}, {"form": "C", "Pb": {"height_A": -2.85, "neighbours_A": {"Cu": [2.56, 2.56, 2.59, 2.61, 2.65, 2.68, 2.75, 2.76, 2.77, 2.79, 2.81]}, "next_atom_beyond_those_A": 3.22, "Voronoi_volume_A3": 14.8, "from_the_nearest_Cu_site_A": 0.28, "Bader_charge_e": 0.18}, "emptiest_Cu_site_before_it_was_emptied": {"height_A": -2.91, "neighbours_A": {"Cu": [2.44, 2.51, 2.51, 2.52, 2.52, 2.52, 2.53, 2.53, 2.54, 2.55, 2.55, 2.56]}, "next_atom_beyond_those_A": 3.56, "Voronoi_volume_A3": 11.4}, "nearest_atom_to_that_site_now_A": 2.26, "Pb_to_that_A": 2.26, "over_the_lowest_form_eV": {"r²SCAN": 0.89}}, {"form": "D", "Pb": {"height_A": -2.9, "neighbours_A": {"Cu": [2.54, 2.57, 2.58, 2.59, 2.61, 2.64, 2.73, 2.77, 2.8, 2.81, 2.84]}, "next_atom_beyond_those_A": 3.34, "Voronoi_volume_A3": 14.8, "from_the_nearest_Cu_site_A": 0.31, "Bader_charge_e": 0.2}, "emptiest_Cu_site_before_it_was_emptied": {"height_A": -2.86, "neighbours_A": {"Cu": [2.52, 2.52, 2.52, 2.52, 2.52, 2.52, 2.53, 2.53, 2.53, 2.55, 2.55, 2.55]}, "next_atom_beyond_those_A": 3.49, "Voronoi_volume_A3": 11.5}, "nearest_atom_to_that_site_now_A": 2.23, "Pb_to_that_A": 2.23, "over_the_lowest_form_eV": {"r²SCAN": 1.01}}], "lowest_form_over_the_lowest_state_of_Pb_here_eV": {"r²SCAN": 0.0, "PBEsol": 0.0, "RPBE": 0.0}, "main_hops": [{"hop": 1, "between_forms": ["one that isn't listed", "C"], "atoms_that_move_A": [["Cu", 2.49]], "Cu_at_the_top": {"height_A": -1.71, "neighbours_A": {"Cu": [2.32, 2.33, 2.38, 2.39, 2.59, 2.63, 2.79], "N": [2.83]}, "next_atom_beyond_those_A": 2.94, "Voronoi_volume_A3": 14.0, "Bader_charge_e": 0.1}, "top_over_the_lowest_form_eV": {"r²SCAN": 1.17}}, {"hop": 2, "between_forms": ["one that isn't listed", "D"], "atoms_that_move_A": [["Cu", 2.36]], "Cu_at_the_top": {"height_A": -1.62, "neighbours_A": {"Cu": [2.32, 2.35, 2.36, 2.38, 2.58, 2.6, 2.9], "N": [2.66]}, "next_atom_beyond_those_A": 2.92, "Voronoi_volume_A3": 13.9, "Bader_charge_e": 0.12}, "top_over_the_lowest_form_eV": {"r²SCAN": 1.17}}, {"hop": 3, "between_forms": ["one that isn't listed", "one that isn't listed"], "atoms_that_move_A": [["Pb", 1.9]], "Pb_at_the_top": {"height_A": -2.89, "neighbours_A": {"Cu": [2.48, 2.49, 2.5, 2.5, 2.71, 2.82, 2.86, 2.87]}, "next_atom_beyond_those_A": 3.26, "Voronoi_volume_A3": 16.0, "Bader_charge_e": 0.3}, "top_over_the_lowest_form_eV": {"r²SCAN": 1.18}}, {"hop": 4, "between_forms": ["C", "D"], "atoms_that_move_A": [["Pb", 1.95]], "Pb_at_the_top": {"height_A": -2.86, "neighbours_A": {"Cu": [2.47, 2.48, 2.51, 2.52, 2.7, 2.83, 2.85, 2.87]}, "next_atom_beyond_those_A": 3.27, "Voronoi_volume_A3": 16.0, "Bader_charge_e": 0.3}, "top_over_its_two_ends_eV": {"r²SCAN": [0.32, 0.21]}, "top_over_the_lowest_form_eV": {"r²SCAN": 1.22}}], "lowest_route_along_[-101]": {"hops_in_a_repeat": 14, "repeat_A": {"[-101]": 2.53, "[1-21]": 4.38}, "highest_hop": 4, "migration_barrier_eV": {"r²SCAN": 1.22, "PBEsol": 1.14, "RPBE": 1.04}}, "lowest_route_along_[1-21]": {"hops_in_a_repeat": 14, "repeat_A": {"[-101]": 2.53, "[1-21]": 4.38}, "highest_hop": 4, "migration_barrier_eV": {"r²SCAN": 1.22, "PBEsol": 1.14, "RPBE": 1.04}}}, {"defect": "Pb as an interstitial, or on a site beside an interstitial Cu atom", "not_calculated": "The learned potential put this defect's forms, and any routes that it found, over 1 eV above another's."}], "result": {"in the perfect crystal": {"carried_in_r²SCAN_by": "Pb in place of Cu, with one Cu vacancy", "activation_energy_eV": {"r²SCAN": 1.52, "PBEsol": 1.63, "RPBE": 1.31}}, "along [-101]": {"carried_in_r²SCAN_by": "Pb in place of Cu, with one Cu vacancy", "activation_energy_eV": {"r²SCAN": 1.22, "PBEsol": 1.14, "RPBE": 1.04}}, "along [1-21]": {"carried_in_r²SCAN_by": "Pb in place of Cu, with one Cu vacancy", "activation_energy_eV": {"r²SCAN": 1.22, "PBEsol": 1.14, "RPBE": 1.04}}, "segregation_energy_eV_negative_if_bound": {"r²SCAN": -0.18, "PBEsol": -0.07, "RPBE": -0.31}, "easiest_top_over_the_lowest_state_in_the_perfect_crystal_eV": {"r²SCAN": 1.04, "PBEsol": 1.07, "RPBE": 0.73}, "easiest_direction_less_the_perfect_crystal_eV": {"r²SCAN": -0.3, "PBEsol": -0.49, "RPBE": -0.27}, "agreement": "The methods agree on the sign. In r²SCAN, PBEsol and RPBE the activation energy is lower along the interface. They span 0.22 eV, or 45% of the largest.", "with_the_segregation_energy_counted": {"about": "That difference plus the segregation energy is the change in the activation energy of the flux of Pb, while it's dilute and in equilibrium with the perfect crystal. A strongly bound one soon fills its sites, and then gains less.", "easiest_direction_less_the_perfect_crystal_eV": {"r²SCAN": -0.48, "PBEsol": -0.56, "RPBE": -0.58}, "agreement": "The methods agree on the sign. In r²SCAN, PBEsol and RPBE that flux has a lower activation energy along the interface. They span 0.10 eV, or 17% of the largest."}, "log10_rates": {"about": "The common logarithm of (kT/h) exp(−E/kT), per second, with that activation energy as E. The prefactor is assumed, and entropies and correlation are left out, so it may be off by a few powers of ten.", "at_100_C": {"easiest direction": {"r²SCAN": -3.6, "PBEsol": -2.5, "RPBE": -1.2, "spread": 2.4}, "perfect crystal": {"r²SCAN": -7.6, "PBEsol": -9.1, "RPBE": -4.8, "spread": 4.3}}, "at_400_C": {"easiest direction": {"r²SCAN": 4.0, "PBEsol": 4.6, "RPBE": 5.4, "spread": 1.4}, "perfect crystal": {"r²SCAN": 1.8, "PBEsol": 0.9, "RPBE": 3.3, "spread": 2.4}}}}, "structures": {"of": "Pb in place of Cu, with one Cu vacancy, at the interface, relaxed in r²SCAN", "cell_A": [[7.5849, 4.3791, 0.0], [-7.5849, 4.3791, 0.0], [0.0, 0.0, 22.9093]], "interface_at_z_A": 11.45, "symbols": "Ti Ti Ti N N N Ti Ti Ti N N N Ti Ti Ti N N N Cu Cu Cu Cu Cu Cu Cu Cu Cu Cu Cu Cu N N N Ti Ti Ti N N N Ti Ti Ti N N N N N N Ti Ti Ti N N N Ti Ti Ti N N N N N N Ti Ti Ti N N N Ti Ti Ti N N N Cu Cu Cu Cu Cu Cu Cu Cu Cu Cu Cu Cu Cu Cu Cu Cu Cu Cu Cu Cu Cu Cu Cu Cu Cu Cu Cu Cu Cu Cu Cu Cu Cu Cu Cu Cu Cu Cu Cu Cu Cu Cu Cu Cu Cu Cu Cu Cu Cu Cu Cu Cu Cu Cu Cu Cu Cu Cu Cu Cu Cu Cu Cu Cu Cu Cu Cu Cu Cu Cu Pb", "lowest_form_A": [[1.69, 2.92, 18.44], [1.68, 0.01, 18.44], [4.21, 1.46, 18.44], [-0.0, 2.92, 19.38], [5.05, 0.01, 19.52], [2.52, 1.47, 19.52], [-0.84, 7.3, 18.44], [-0.85, 4.39, 18.44], [1.68, 5.84, 18.44], [-2.53, 7.3, 19.38], [2.52, 4.38, 19.52], [-0.0, 5.84, 19.52], [4.22, 7.3, 18.44], [4.21, 4.39, 18.44], [6.73, 5.84, 18.44], [2.52, 7.3, 19.38], [7.58, 4.38, 19.52], [5.05, 5.84, 19.52], [-0.0, 2.92, 21.28], [1.27, 0.71, 21.13], [3.8, 0.76, 21.13], [2.5, 2.93, 21.13], [-2.53, 7.3, 21.28], [-1.26, 5.09, 21.13], [1.27, 5.14, 21.13], [-0.03, 7.31, 21.13], [2.52, 7.3, 21.28], [3.8, 5.09, 21.13], [6.33, 5.14, 21.13], [5.03, 7.31, 21.13], [0.0, 2.91, 12.39], [5.07, -0.02, 12.29], [2.52, 1.42, 12.3], [3.37, -0.01, 13.41], [0.85, 1.46, 13.36], [3.34, 2.92, 13.24], [1.68, -0.0, 14.68], [4.21, 1.47, 14.66], [1.69, 2.92, 14.65], [2.53, 1.47, 15.89], [-0.01, 2.92, 15.89], [5.06, 0.0, 15.9], [0.84, 1.46, 17.12], [3.36, 2.92, 17.12], [3.37, 0.01, 17.12], [-2.53, 7.3, 12.38], [2.52, 4.41, 12.25], [-0.01, 5.84, 12.27], [0.85, 4.39, 13.31], [-1.69, 5.83, 13.35], [0.84, 7.3, 13.35], [-0.84, 4.38, 14.66], [1.68, 5.84, 14.67], [-0.85, 7.3, 14.67], [-0.01, 5.84, 15.89], [-2.54, 7.3, 15.88], [2.52, 4.38, 15.88], [-1.69, 5.84, 17.12], [0.84, 7.3, 17.12], [0.84, 4.38, 17.12], [2.53, 7.3, 12.41], [7.56, 4.37, 12.28], [5.06, 5.84, 12.27], [5.9, 4.39, 13.35], [3.38, 5.84, 13.34], [5.9, 7.3, 13.35], [4.2, 4.38, 14.66], [6.74, 5.84, 14.67], [4.22, 7.3, 14.68], [5.05, 5.85, 15.9], [2.52, 7.3, 15.9], [7.58, 4.38, 15.9], [3.37, 5.84, 17.12], [5.9, 7.3, 17.12], [5.89, 4.38, 17.12], [1.27, 2.19, 0.31], [2.53, 0.02, 0.31], [5.05, 0.02, 0.26], [3.77, 2.2, 0.31], [2.52, 1.48, 2.36], [1.26, 3.68, 2.35], [-1.27, 3.68, 2.35], [0.0, 1.48, 2.35], [1.27, 0.76, 4.41], [-0.01, 2.96, 4.4], [2.53, 2.96, 4.4], [3.79, 0.76, 4.41], [2.53, 0.02, 6.47], [1.23, 2.25, 6.43], [3.82, 2.25, 6.42], [5.05, 0.04, 6.47], [1.2, 3.81, 8.49], [-0.1, 1.47, 8.55], [-1.27, 3.68, 8.55], [3.82, 0.69, 10.85], [1.2, 0.7, 10.82], [0.02, 2.91, 10.5], [-1.26, 6.57, 0.31], [0.0, 4.41, 0.31], [2.52, 4.39, 0.26], [1.25, 6.58, 0.31], [-0.0, 5.86, 2.37], [-1.26, 8.06, 2.35], [-3.8, 8.06, 2.35], [-2.54, 5.86, 2.35], [-1.28, 5.15, 4.41], [-2.52, 7.34, 4.4], [0.0, 7.33, 4.42], [1.26, 5.14, 4.41], [-0.03, 4.44, 6.45], [-1.25, 6.62, 6.47], [1.26, 6.6, 6.48], [2.53, 4.43, 6.45], [-1.25, 8.06, 8.55], [0.0, 5.88, 8.6], [-2.44, 5.85, 8.54], [-3.73, 8.2, 8.5], [0.01, 7.26, 10.66], [1.29, 5.04, 10.66], [-1.25, 5.11, 10.65], [-2.57, 7.29, 10.49], [3.79, 6.57, 0.31], [5.06, 4.41, 0.31], [7.58, 4.39, 0.26], [6.3, 6.58, 0.31], [5.06, 5.86, 2.37], [3.79, 8.05, 2.36], [1.26, 8.06, 2.36], [2.52, 5.86, 2.36], [3.8, 5.14, 4.41], [2.53, 7.32, 4.42], [5.05, 7.33, 4.42], [6.33, 5.15, 4.41], [5.08, 4.44, 6.46], [3.79, 6.6, 6.49], [6.3, 6.62, 6.48], [7.59, 4.42, 6.47], [3.84, 8.02, 8.57], [5.05, 5.89, 8.61], [2.52, 5.88, 8.55], [1.22, 8.02, 8.56], [5.09, 7.27, 10.67], [6.27, 5.07, 10.65], [3.74, 5.07, 10.68], [2.53, 7.28, 10.52], [2.53, 1.63, 8.8]], "top_of_the_easiest_route_A": [[1.69, 2.92, 18.44], [1.68, 0.01, 18.44], [4.21, 1.46, 18.44], [-0.0, 2.92, 19.38], [5.05, 0.01, 19.52], [2.52, 1.47, 19.52], [-0.84, 7.3, 18.44], [-0.85, 4.39, 18.44], [1.68, 5.84, 18.44], [-2.53, 7.3, 19.38], [2.52, 4.38, 19.52], [-0.0, 5.84, 19.52], [4.22, 7.3, 18.44], [4.21, 4.39, 18.44], [6.73, 5.84, 18.44], [2.52, 7.3, 19.38], [7.58, 4.38, 19.52], [5.05, 5.84, 19.52], [-0.0, 2.92, 21.28], [1.27, 0.71, 21.13], [3.8, 0.76, 21.13], [2.5, 2.93, 21.13], [-2.53, 7.3, 21.28], [-1.26, 5.09, 21.13], [1.27, 5.14, 21.13], [-0.03, 7.31, 21.13], [2.52, 7.3, 21.28], [3.8, 5.09, 21.13], [6.33, 5.14, 21.13], [5.03, 7.31, 21.13], [0.0, 2.92, 12.39], [5.05, 0.0, 12.27], [2.54, 1.48, 12.29], [3.38, 0.02, 13.36], [0.83, 1.48, 13.41], [3.36, 2.93, 13.34], [1.68, 0.01, 14.67], [4.21, 1.47, 14.67], [1.68, 2.93, 14.67], [2.52, 1.46, 15.9], [-0.01, 2.93, 15.9], [5.06, 0.01, 15.89], [0.84, 1.47, 17.12], [3.36, 2.93, 17.12], [3.37, 0.01, 17.12], [-2.53, 7.31, 12.4], [2.52, 4.39, 12.26], [0.0, 5.84, 12.27], [0.84, 4.39, 13.34], [-1.69, 5.84, 13.33], [0.83, 7.3, 13.37], [-0.85, 4.39, 14.66], [1.68, 5.84, 14.67], [-0.85, 7.3, 14.67], [-0.01, 5.84, 15.9], [-2.53, 7.3, 15.9], [2.52, 4.38, 15.89], [-1.69, 5.84, 17.12], [0.84, 7.3, 17.12], [0.84, 4.39, 17.12], [2.52, 7.31, 12.41], [7.55, 4.38, 12.31], [5.05, 5.85, 12.28], [5.89, 4.39, 13.36], [3.37, 5.84, 13.34], [5.89, 7.31, 13.34], [4.2, 4.39, 14.67], [6.73, 5.85, 14.68], [4.21, 7.31, 14.67], [5.05, 5.85, 15.9], [2.52, 7.31, 15.89], [7.58, 4.38, 15.9], [3.37, 5.84, 17.12], [5.89, 7.31, 17.12], [5.89, 4.39, 17.12], [1.27, 2.18, 0.3], [2.53, 0.01, 0.31], [5.05, 0.01, 0.26], [3.78, 2.19, 0.3], [2.53, 1.46, 2.35], [1.27, 3.65, 2.32], [-1.28, 3.66, 2.33], [0.0, 1.45, 2.33], [1.27, 0.71, 4.38], [-0.02, 2.94, 4.34], [2.57, 2.94, 4.33], [3.79, 0.73, 4.42], [2.54, -0.03, 6.48], [1.28, 2.28, 6.24], [3.79, 2.18, 6.46], [5.05, -0.0, 6.47], [1.29, 3.89, 8.5], [-1.28, 3.62, 8.53], [2.57, 2.88, 10.62], [3.78, 0.68, 10.61], [1.31, 0.57, 10.96], [0.0, 2.9, 10.48], [-1.26, 6.56, 0.31], [0.0, 4.4, 0.3], [2.53, 4.38, 0.26], [1.25, 6.57, 0.31], [0.0, 5.84, 2.36], [-1.25, 8.03, 2.36], [-3.78, 8.04, 2.33], [-2.54, 5.84, 2.36], [-1.27, 5.12, 4.41], [-2.51, 7.31, 4.41], [0.01, 7.28, 4.42], [1.27, 5.09, 4.4], [-0.03, 4.38, 6.44], [-1.27, 6.56, 6.49], [1.27, 6.5, 6.46], [2.58, 4.38, 6.43], [-1.24, 8.01, 8.55], [-0.12, 5.79, 8.59], [-2.61, 5.8, 8.53], [-3.77, 7.99, 8.53], [0.0, 7.21, 10.66], [1.26, 5.07, 10.65], [-1.31, 5.07, 10.64], [-2.52, 7.25, 10.49], [3.8, 6.56, 0.31], [5.07, 4.4, 0.3], [7.58, 4.38, 0.26], [6.3, 6.57, 0.3], [5.07, 5.85, 2.37], [3.79, 8.03, 2.36], [1.26, 8.02, 2.35], [2.53, 5.83, 2.35], [3.82, 5.12, 4.4], [2.54, 7.28, 4.42], [5.06, 7.3, 4.41], [6.34, 5.11, 4.42], [5.08, 4.38, 6.49], [3.83, 6.56, 6.48], [6.34, 6.56, 6.48], [7.6, 4.34, 6.47], [3.82, 8.0, 8.55], [5.16, 5.8, 8.59], [2.67, 5.79, 8.54], [1.27, 7.7, 8.56], [5.1, 7.23, 10.64], [6.35, 5.03, 10.65], [3.83, 5.07, 10.65], [2.58, 7.23, 10.52], [1.22, 1.4, 8.59]]}, "run_times": ["search for forms and paths on the learned potential PET-MAD, 13 runs (107 to 147 atoms): 2 to 5,252 s each on 8 vCPUs (AMD EPYC, Intel Xeon).", "search for forms and paths on the learned potential PET-MAD, 2 runs (146 to 148 atoms): 1,346 to 7,018 s each on 16 vCPUs (AMD EPYC).", "force constants on the learned potential PET-MAD, from which DFT's optimiser starts, 9 runs (146 to 147 atoms): 55 to 152 s each on 8 vCPUs (AMD EPYC, Intel Xeon).", "r²SCAN relaxations of forms, paths and saddles in the DFT code, 11 runs (146 to 147 atoms): 23 to 91 s each on one H100.", "r²SCAN single point, with a search for lower electronic states, in the DFT code, 17 runs (107 to 147 atoms): 36 to 67 s each on one H100.", "PBEsol stresses of the perfect crystal, for its lattice, in the DFT code (1 atoms): 4 s on 16 vCPUs (AMD EPYC).", "PBEsol single point, with a search for lower electronic states, in the DFT code, 10 runs (107 to 147 atoms): 24 to 37 s each on one H100.", "RPBE stresses of the perfect crystal, for its lattice, in the DFT code (1 atoms): 5 s on 16 vCPUs (AMD EPYC).", "RPBE single point, with a search for lower electronic states, in the DFT code, 10 runs (107 to 147 atoms): 24 to 43 s each on one H100.", "r²SCAN relaxations of forms, paths and saddles in the DFT code, 5 runs (107 to 108 atoms): 243 to 507 s each on 8 vCPUs (AMD EPYC 9755)."]}